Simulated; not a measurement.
{"formula": "C14H6Cl2F4N6", "space_group": "P2_1/c", "property": "orbital make-up of the electronic states", "method": {"name": "r²SCAN+rVV10, with Löwdin's projections of the states", "program": "our DFT code", "known_error": "In our tests on 61 crystals, our DFT code and VASP agreed within 0.05 eV on a centre and 1 point on a share nine times in ten, but another choice of orbitals often changes a share by 10 to 60% of itself, and typically moves a centre by 0.1 eV, or by 0.3 for an early metal's d and 0.7 for a metal's p."}, "notes": ["Our DFT code projects the states on free atoms' orbitals, made orthogonal by Löwdin's method, and our own script averages over energy, so counts and shares are approximate.", "A shell's centre is the mean energy of the middle 80% of its filled states, over all its element's atoms, and its marks are the means around their 10% and 90% points. Its count includes its share of the bonds, so a formally empty shell has one too.", "Energies are from the valence-band top, and states are counted down to −12 eV. A shell may have gaps between its marks, so its centre is a mean and needn't be a level. Weight in a distant band can pull a mark far out, and the centre too.", "The shares of the highest filled and the lowest empty state are means over any states that are degenerate with them. Those within 0.3 eV can differ, since a flatter band nearby can outweigh that state.", "The rest of the states lies in shells that aren't named, such as most elements' outer s, or in no orbital, as between the atoms.", "The remaining notes are on the crystal's structure and ground state.", "In a crystal of molecules, the gap in r²SCAN+rVV10 was typically 35 to 45% narrower than by G₀W₀ in our tests."], "caution": "Some of these results are doubtful; see the notes after them.", "values": {"filled_shells": {"C 2p": {"electrons_per_atom": 2.5, "centre_eV": -5.72, "lower_mark_eV": -10.1, "upper_mark_eV": -0.9}, "H 1s": {"electrons_per_atom": 0.6, "centre_eV": -7.17, "lower_mark_eV": -10.3, "upper_mark_eV": -2.9}, "N 2p": {"electrons_per_atom": 3.4, "centre_eV": -4.81, "lower_mark_eV": -9.9, "upper_mark_eV": -1.1}, "Cl 3p": {"electrons_per_atom": 5.0, "centre_eV": -3.7, "lower_mark_eV": -7.1, "upper_mark_eV": -1.6}, "F 2p": {"electrons_per_atom": 5.2, "centre_eV": -6.5, "lower_mark_eV": -9.7, "upper_mark_eV": -3.8}}, "shares_within_0.3_eV_of_the_valence_band_top_percent": {"C 2p": 64, "N 2p": 28, "Cl 3p": 4, "F 2p": 2, "the rest": 2}, "shares_within_0.3_eV_of_the_conduction_band_bottom_percent": {"C 2p": 63, "N 2p": 31, "F 2p": 2, "Cl 3p": 1, "the rest": 3}, "shares_of_the_highest_filled_state_percent": {"C 2p": 67, "N 2p": 27, "F 2p": 3, "Cl 3p": 2, "the rest": 1}, "shares_of_the_lowest_empty_state_percent": {"C 2p": 66, "N 2p": 27, "F 2p": 2, "Cl 3p": 2, "the rest": 3}}, "structure": {"cell": {"a": 7.088, "b": 12.457, "c": 10.626, "beta": 130.68}, "sites": [["C", "4e", 0.0326, 0.2233, 0.3751], ["C", "4e", 0.077, 0.6732, 0.0688], ["C", "4e", 0.2437, 0.0062, 0.8894], ["C", "4e", 0.2519, 0.0963, 0.68], ["C", "4e", 0.3345, 0.688, 0.2018], ["C", "4e", 0.3694, 0.5413, 0.5425], ["C", "4e", 0.3703, 0.0494, 0.8408], ["H", "4e", 0.1344, 0.6905, 0.846], ["H", "4e", 0.2262, 0.2368, 0.4365], ["H", "4e", 0.3711, 0.1066, 0.6494], ["N", "4e", 0.0219, 0.1253, 0.5794], ["N", "4e", 0.154, 0.7391, 0.7768], ["N", "4e", 0.3819, 0.7403, 0.328], ["Cl", "4e", 0.4305, 0.144, 0.2913], ["F", "4e", 0.0041, 0.5058, 0.7143], ["F", "4e", 0.2346, 0.5825, 0.5777]], "relaxed_in": "r²SCAN+rVV10", "starting_structure": "a measured one from the Crystallography Open Database"}, "ground_state": {"method": "r²SCAN+rVV10", "program": "our DFT code", "energy_above_hull_meV_per_atom": 345, "magnetic_order": "none"}, "notes_on_the_results": {"notes": ["What a shell has below the lowest energy that is counted, as in the 2s bands of N, O and F, is left out, so its count can be short. That limit may run through a band here, so the marks and centres of C 2p and H 1s may depend on it.", "The remaining notes are on the crystal's structure and ground state.", "Its volume ends 6% smaller than in the measured structure from which it began. The calculation leaves out thermal and zero-point expansion."]}, "run_times": {"this_property": ["Our DFT code, r²SCAN+rVV10 single point with density of states (64 atoms, 36 k-points, 280-point k-mesh for the density of states): 66 s on 16 vCPUs (AMD EPYC)."]}}